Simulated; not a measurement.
{"formula": "NaCaHoBr6", "space_group": "P-31c", "property": "effective masses", "method": {"name": "r²SCAN+rVV10 without spin–orbit coupling or phonons, as the bare bands' conductivity masses, averaged over each edge's carriers at 300 K", "program": "Our DFT code and BoltzTraP2 26.3.1", "known_error": "We have no test with 4f electrons in the core, and in our tests against HSE06 with spin–orbit coupling, r²SCAN's mean masses were 8% off for the electrons of 12 semiconductors and 13% off for the holes of nine, which were mostly too light."}, "notes": ["A carrier's mass is the harmonic mean over directions.", "The distance to the next band is the least at one k-point, among the states within 0.1 eV of the edge.", "Real 4f levels, which are left out, can lie within the gap, and then take the place of a band edge.", "The remaining notes are on the crystal's structure and ground state.", "Ho is calculated as trivalent, with its 4f electrons held in the core, so their moment and levels are left out. Its PAW file is pslibrary's, regenerated with an added f projector that was set by agreement with VASP.", "The gap in r²SCAN+rVV10 is usually too narrow, but the 4f levels that are left out, above all Pr's and Tb's, can really lie inside a wide gap, and make the real one narrower still."], "values": {"electron_mass_mₑ": 1.5, "electron_masses_by_direction_mₑ": {"in the ab plane": 1.1, "along c": 5.2}, "electron_density_of_states_mass_mₑ": 3.9, "effective_density_of_conduction_states_at_300_K_per_cm3": 1.9e+20, "conduction_bottom_at": "M", "distance_to_the_next_conduction_band_eV": 0.0, "hole_mass_mₑ": 1.8, "hole_masses_by_direction_mₑ": {"in the ab plane": 6.5, "along c": 0.75}, "hole_density_of_states_mass_mₑ": 2.8, "effective_density_of_valence_states_at_300_K_per_cm3": 1.2e+20, "valence_top_at": "Γ", "distance_to_the_next_valence_band_eV": 0.05}, "structure": {"cell": {"a": 7.165, "c": 12.794}, "sites": [["Na", "2b", 0, 0, 0], ["Ca", "2c", "1/3", "2/3", 0.25], ["Ho", "2d", "2/3", "1/3", 0.25], ["Br", "12i", 0.0109, 0.3537, 0.6259]], "relaxed_in": "r²SCAN+rVV10", "starting_structure": "a calculated one from the Alexandria database"}, "ground_state": {"method": "r²SCAN+rVV10", "program": "our DFT code", "energy_above_hull_meV_per_atom": 0, "magnetic_order_without_4f_moments": "none"}, "run_times": {"this_property": ["Our DFT code, r²SCAN+rVV10 single point with band energies, 5 runs (18 atoms, 32 k-points): from 16 s (bands at 24 k-points) to 60 s (bands at 320 k-points) on 16 vCPUs (Intel Xeon), summing to 2.9 min.", "BoltzTraP2, band interpolation and Boltzmann transport (18 atoms, 16 bands, 388 irreducible k-points): 7 s on 4 vCPUs (AMD EPYC).", "Together these used 47 vCPU-minutes."]}}